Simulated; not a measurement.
{"material": "amorphous B₅₃Si₄₇ oxide", "nominal_atomic_percent": {"B": 19.38, "O": 63.44, "Si": 17.18}, "how_its_cells_were_made": "The learned potential PET-MAD-S 1.6 cooled 6 melts of about 101 atoms (starting temperature 4000 to 4500 K) at 110 to 120 K/ps, with its pressure corrected to DFT's, to 45% of their starting temperature, and then to 300 K in a few ps. VASP, in r²SCAN+rVV10 without spin, then relaxed each glass's atoms and volume at 0 K. Springs kept the hot anions from pairing. So fast a quench leaves more disorder than a real glass has, and the composition may really crystallise or unmix.", "caution": "Some of these results are doubtful; see the notes after them.", "cell": "Number 2 of 6. One cell's values scatter about the glass's.", "atoms_in_the_cell": {"B": 20, "O": 66, "Si": 18}, "structure": {"method": "A learned potential's quench, last relaxed in r²SCAN+rVV10 by our DFT code.", "cubic_cell_side_angstrom": 11.249, "positions_angstrom": {"B": [[11.02, 8.87, 6.12], [9.95, 2.41, 1.06], [6.05, 1.53, 6.27], [3.1, 5.63, 3.82], [5.28, 10.64, 5.71], [7.59, 0.26, 1.42], [2.74, 6.94, 7.8], [7.31, 9.53, 5.44], [9.3, 9.3, 9.42], [8.93, 4.7, 0.75], [7.03, 7.45, 4.39], [1.87, 1.81, 4.99], [1.32, 0.03, 3.33], [7.73, 3.25, 7.09], [0.23, 9.79, 8.44], [6.47, 5.03, 10.03], [9.21, 1.11, 3.1], [9.24, 1.66, 7.82], [10.97, 5.61, 0.41], [6.8, 3.73, 0.75]], "O": [[9.58, 3.53, 0.4], [3.71, 0.08, 9.33], [5.31, 5.77, 9.89], [4.36, 5.78, 3.28], [7.89, 8.45, 4.84], [1.36, 10.54, 8.44], [6.35, 2.74, 1.55], [7.47, 7.05, 7.55], [4.53, 10.96, 4.62], [10.8, 5.66, 3.98], [6.31, 0.72, 9.61], [7.67, 4.66, 1.24], [2.91, 4.74, 4.83], [6.67, 7.94, 10.03], [1.8, 8.81, 0.74], [5.97, 9.46, 5.73], [1.31, 9.91, 3.21], [10.54, 9.89, 9.43], [10.56, 9.98, 5.46], [6.86, 2.18, 7.12], [4.17, 8.19, 10.72], [0.74, 5.3, 6.31], [9.18, 7.93, 9.36], [11.01, 10.24, 1.16], [10.77, 1.57, 0.37], [9.62, 5.85, 0.55], [8.19, 10.09, 9.43], [1.12, 2.84, 5.46], [1.25, 0.83, 2.22], [7.27, 4.49, 6.88], [8.31, 0.21, 2.59], [2.72, 3.92, 7.32], [8.21, 0.48, 0.22], [7.69, 5.57, 9.68], [0.44, 5.3, 1.54], [6.4, 3.82, 10.68], [2.04, 6.35, 3.31], [8.02, 10.66, 5.73], [3.22, 2.0, 5.03], [11.17, 7.71, 5.44], [5.69, 6.66, 1.01], [9.83, 0.71, 7.04], [3.24, 7.22, 6.73], [3.86, 8.04, 2.08], [0.05, 8.88, 7.45], [4.47, 1.55, 0.08], [0.35, 5.69, 10.45], [9.43, 5.87, 6.25], [9.6, 2.19, 2.36], [5.5, 0.34, 6.7], [0.02, 7.76, 2.37], [2.67, 6.34, 0.28], [1.38, 0.61, 4.56], [7.07, 6.25, 5.03], [4.34, 1.55, 2.72], [4.39, 2.56, 8.91], [6.23, 0.15, 1.5], [8.83, 1.38, 9.1], [6.22, 7.69, 3.33], [9.67, 0.96, 4.37], [5.8, 1.97, 4.98], [2.53, 4.21, 9.91], [1.61, 0.23, 10.9], [2.2, 6.68, 8.96], [9.04, 2.94, 7.34], [1.87, 1.88, 8.83]], "Si": [[0.51, 6.27, 2.83], [5.32, 1.49, 1.44], [4.47, 1.31, 4.3], [1.89, 4.21, 5.96], [10.84, 6.13, 5.54], [5.43, 7.18, 10.73], [7.77, 7.14, 9.14], [7.87, 0.36, 9.88], [2.11, 0.36, 9.38], [7.83, 5.93, 6.42], [5.05, 7.01, 2.47], [9.55, 11.21, 5.63], [0.7, 9.14, 1.91], [3.09, 7.87, 0.66], [0.52, 0.4, 0.81], [1.96, 5.68, 10.23], [4.79, 1.22, 9.76], [2.88, 3.15, 8.73]]}}, "density": {"method": "The volume that VASP's r²SCAN+rVV10 gave after the learned potential's quench.", "known_error": "It was 4% from the measured density (root mean square) in 45 oxide glasses and dense films.", "g_per_cm3": 2.07}, "thermal_conductivity": {"method": "Calculated by the harmonic theory of Allen and Feldman, in r²SCAN+rVV10 without spin, by our plane-wave PAW DFT code. That relaxed the cell's atoms again at its volume, to 0.003 eV/Å, and found its force constants by perturbation theory, at 500 eV and Γ. They were interpolated to 4×4×4 wavevectors, with the long-ranged forces of the Born charges. A mode's diffusivity sums its couplings to the others by the heat flux, and we gave that sum's delta function a Gaussian's standard deviation of 1.7 meV, which is four spacings of the lower half of the modes. The modes have Bose–Einstein statistics, and the structure is frozen at every temperature. Anharmonicity, the long free paths of sound waves, any electrons' heat and a film's interfaces are left out.", "known_error": "It usually reads low, and it failed its check on films. For about 55 bulk oxide glasses at room temperature, it gave a median 0.8 of the measured value, and 0.65 to 1.1 for eight in ten. About a quarter of those were measured as diffusivities, which we multiplied by our own heat capacities. For 19 oxide and nitride films the median was 0.8 too, but that range was 0.5 to 1.6, and it predicted the changes between one laboratory's films no better than assuming none. In–Zn and In–Ga–Zn oxides read 0.45 to 0.75, and no oxide of Hf or Zr could be checked. Other temperatures are nearly unchecked, and the cold values can be much lower still, as Si₃N₄'s was at 100 K.", "at_300_k_w_per_m_k": 0.639, "along_x_y_and_z_at_300_k_w_per_m_k": [0.595, 0.649, 0.672], "by_temperature_w_per_m_k": {"100 K": 0.319, "150 K": 0.432, "200 K": 0.519, "250 K": 0.585, "300 K": 0.639, "400 K": 0.718, "500 K": 0.772, "600 K": 0.811}}, "dielectric_response": {"method": "Perturbation theory in r²SCAN+rVV10 by our DFT code, on a shifted 2×2×2 mesh, with the ions' part from the harmonic modes at Γ. One soft mode can dominate that part in a cell.", "known_error": "These weren't themselves checked against measurements. In 356 oxide cells both constants were a median 2% above those of a method in VASP, whose static constant erred by about 25% against measured oxides. That one was 1.6 to 1.8 times too high for five of nine films with much La or Zr, and only 0.4 to 0.6 of the four highest measured constants, those of Nb₂O₅, SrTa₂O₆, LaLuO₃ and a bismuth borate.", "electronic_dielectric_constant": 2.15, "static_dielectric_constant": 3.56, "mean_born_charges_e": {"B": 2.15, "O": -1.53, "Si": 3.21}}, "notes_on_the_results": {"caution": ["In this cell, as last relaxed in r²SCAN+rVV10 by our DFT code, boron has only two neighbours within 2 Å at 1 of 20 sites. The learned potential's fast quench often leaves such atoms, which a real glass needn't have. In r²SCAN+rVV10, cells with them typically have a harmonic mode at 1,800 to 2,100 cm⁻¹, which cells without them lack."]}, "run_times": ["r²SCAN+rVV10 relaxation, perturbation theory with a field and Allen–Feldman sums in our DFT code (104 atoms): 473 s on 16 vCPUs (AMD EPYC)."]}